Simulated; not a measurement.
{"formula": "BaGa2Se4", "space_group": "Cccm", "property": "Seebeck coefficient against doping and temperature", "of": {"carriers": "holes"}, "method": {"name": "Boltzmann equation at a constant relaxation time, on r²SCAN's bands with spin–orbit coupling and without rVV10", "program": "The DFT code and BoltzTraP2 26.3.1", "known_error": "In our only tests with gaps over 1 eV in r²SCAN, on three oxides and TiCoSb, whose gaps reach 2.2 eV, it fell short of all 14 measured coefficients, typically by a third. Our checks add no k-points between the lines that a note describes, so a value can occasionally be off by several times what they show, above all where many bands cross near an edge, as in a supercell."}, "notes": ["Each mass is that of one parabolic band with as many holes and the same conductivity or Seebeck coefficient.", "The values without an axis are for grains of all orientations side by side.", "While one sign of carrier conducts, the coefficient depends on how the relaxation time changes with energy, and not on its length. The second set of values has scattering in proportion to the density of states, which in doped crystals missed measurements by more, nearly always falling short, and sometimes had the wrong sign.", "Doping only moves the Fermi level in the static crystal's bands, which is crude at 10²¹ per cm³. Phonon drag and polarons are left out, and whether the crystal can be so doped or so heated isn't calculated.", "The remaining notes are on the crystal's structure and ground state.", "The gap in r²SCAN+rVV10 is typically 20 to 30% too narrow, by our tests."], "values": {"net_doping_per_cm3": [1e+18, 1e+19, 1e+20, 1e+21], "seebeck_coefficient_microvolt_per_K": {"300 K": [501, 310, 160, 61], "600 K": [643, 446, 260, 103], "900 K": [705, 507, 312, 132]}, "seebeck_coefficient_with_scattering_by_density_of_states_microvolt_per_K": {"300 K": [405, 213, 72, 34], "600 K": [534, 338, 163, 58], "900 K": [612, 415, 227, 79]}, "seebeck_coefficient_by_axis_microvolt_per_K": {"a": {"300 K": [531, 338, 179, 64], "600 K": [663, 466, 276, 107], "900 K": [717, 519, 323, 136]}, "b": {"300 K": [489, 298, 150, 58], "600 K": [632, 435, 251, 99], "900 K": [697, 499, 305, 128]}, "c": {"300 K": [491, 301, 153, 62], "600 K": [635, 438, 254, 103], "900 K": [700, 503, 309, 131]}}, "conductivity_over_relaxation_time_1e18_per_ohm_m_s": {"300 K": [0.027, 0.27, 2.3, 21], "600 K": [0.023, 0.23, 2.2, 19], "900 K": [0.02, 0.2, 2.0, 17]}, "conductivity_over_relaxation_time_by_axis_1e18_per_ohm_m_s": {"a": {"300 K": [0.021, 0.21, 2.1, 23], "600 K": [0.022, 0.22, 2.2, 22], "900 K": [0.021, 0.21, 2.1, 19]}, "b": {"300 K": [0.033, 0.32, 2.6, 21], "600 K": [0.025, 0.24, 2.3, 19], "900 K": [0.021, 0.21, 2.0, 17]}, "c": {"300 K": [0.028, 0.27, 2.3, 18], "600 K": [0.021, 0.21, 2.0, 17], "900 K": [0.018, 0.18, 1.8, 16]}}, "fermi_level_below_the_valence_band_top_eV": {"300 K": [-0.08, -0.02, 0.06, 0.22], "600 K": [-0.24, -0.12, 0.01, 0.2], "900 K": [-0.42, -0.24, -0.06, 0.18]}, "conductivity_mass_in_electron_masses": {"300 K": [1.0, 1.1, 1.2, 1.4], "600 K": [1.2, 1.2, 1.3, 1.4], "900 K": [1.4, 1.4, 1.4, 1.6]}, "seebeck_mass_in_electron_masses": {"300 K": [1.1, 1.1, 1.4, 2.1], "600 K": [1.6, 1.6, 1.7, 1.9], "900 K": [1.7, 1.7, 1.7, 1.7]}, "highest_power_factor_over_relaxation_time_1e10_W_per_m_K2_s": {"300 K": 8.8, "600 K": 23, "900 K": 32}, "doping_at_that_power_factor_per_cm3": {"300 K": 5e+20, "600 K": 6e+20, "900 K": 6e+20}, "seebeck_coefficient_at_that_power_factor_microvolt_per_K": {"300 K": 87, "600 K": 141, "900 K": 167}, "with_a_coefficient_of_at_least_100_microvolt_per_K": {"highest_power_factor_over_relaxation_time_1e10_W_per_m_K2_s": {"300 K": 8.6}, "doping_at_that_power_factor_per_cm3": {"300 K": 4e+20}, "seebeck_coefficient_at_that_power_factor_microvolt_per_K": {"300 K": 101}}, "gap_of_these_bands_eV": 2.11}, "structure": {"cell": {"a": 6.269, "b": 11.285, "c": 11.334}, "sites": [["Ba", "4a", 0, 0, 0.25], ["Ga", "8l", 0.0007, 0.2573, 0], ["Se", "8k", 0.25, 0.25, 0.163], ["Se", "8l", 0.2405, 0.9131, 0]], "relaxed_in": "r²SCAN+rVV10", "starting_structure": "a calculated one from the Materials Project"}, "ground_state": {"method": "r²SCAN+rVV10", "program": "dft", "energy_above_hull_meV_per_atom": 0, "magnetic_order": "none"}, "notes_on_the_results": {"notes": ["The bands have a gap of 2.11 eV, against a gap of 2.24 eV without spin–orbit coupling.", "Within 0.3 eV of their top, the valence bands have maxima at Γ (one valley), at Γ (one valley, 0.12 eV lower) and at Γ (one valley, 0.20 eV lower).", "The sums count the calculated bands' states within 1.2 eV of the band edges, with BoltzTraP2's limit on the Fermi function's argument (fd._FD_XMAX) set to 60. For the second set, our script finds the mean squared velocity at each energy in bins of 0.005 meV, on up to eight randomly shifted k-meshes.", "BoltzTraP2 interpolated the bands from 253 k-points that symmetry leaves distinct, and misses further points near the edges by about 1 meV. The crystal's lattice planes lie up to 11.3 Å apart, so each k-point near a band edge was put on a line of 12 across the zone, at right angles to those planes. As a check, the sums were repeated with lines of half as many, and with a Fourier series that is smoother from one line to the next, each time with other random shifts. That changes the given tables of Seebeck coefficients and conductivities by 2% or less, with a coefficient's size taken as at least 86 μV/K and at most 500.", "The highest power factor is sought among the dopings of 10¹⁷ to 10²¹ per cm³ that give the coefficient the carriers' own sign, and leave the Fermi level within 0.5 eV of the gap. At 300 K its coefficient is under 100 μV/K in size, so the carriers' own conduction of heat would leave a poor thermoelectric."]}, "run_times": {"this_property": ["r²SCAN single point, 2 runs (14 atoms): 8 s (24 k-points) and 24 s (108 k-points) on 4 vCPUs.", "r²SCAN single point with band energies, 3 runs (14 atoms, 24 k-points): from 9 s (bands at 6 k-points) to 20 s (bands at 50 k-points) on 4 vCPUs, summing to 45 s.", "r²SCAN+SOC single point with band energies (14 atoms, 24 k-points, bands at 26 k-points): 55 s on 4 vCPUs (Intel Xeon 6975P-C).", "r²SCAN+SOC single point with band energies, 2 runs (14 atoms, 24 k-points): 4 s (bands at 35 k-points) and 4 s (bands at 80 k-points) on one H100 GPU.", "r²SCAN+SOC single point with band energies (14 atoms, 24 k-points, bands at 154 k-points): 4.2 min on 16 vCPUs (Intel Xeon).", "BoltzTraP2, band interpolation and Boltzmann transport, 3 runs (14 atoms, 13 bands): from 13 s (253 irreducible k-points) to 17 s (179 irreducible k-points) on 4 vCPUs (AMD EPYC), summing to 44 s.", "BoltzTraP2, band interpolation and search for valleys (14 atoms, 13 bands, 105 irreducible k-points): 2 s on 4 vCPUs (Intel Xeon).", "Together these used 79 vCPU-minutes and 8 s of an H100."]}}